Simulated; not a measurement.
{"formula": "SrCaMgSbAs", "space_group": "Cmc2_1", "property": "infrared spectrum", "method": {"name": "r²SCAN+rVV10, from the harmonic vibrations at Γ and the Born charges, with the response to a field in r²SCAN", "program": "dft", "known_error": "In our tests of r²SCAN on 200 measured infrared and Raman lines of 41 crystals, half of the frequencies were within 1.6% and nine in ten within 7%, soft ones worst, but no intensity was compared with a measurement."}, "notes": ["By symmetry, the optical modes are 5A2, seen in Raman spectra alone; and 9A1 + 4B1 + 9B2, seen in both Raman and infrared spectra.", "Only a few kinds of bond are examined in naming a mode's motion, so it may also stretch others.", "The lines are at their harmonic, transverse frequencies. Stability away from Γ wasn't calculated. Intensities are areas, averaged over directions and for a mole of the formula as it's written. A relative one has the largest as 100, and is null where symmetry forbids the line. Brackets give the direction of the field that is absorbed. Only the main shares of the kinetic energy are given.", "The values leave out spin–orbit coupling.", "The remaining notes are on the crystal's structure and ground state.", "Without spin–orbit coupling, a narrow gap in r²SCAN+rVV10 of a compound of Sb, Te, Hg or Tl can be too wide as well as too narrow."], "values": {"infrared_active_lines": 22, "strongest_line_cm-1": 173, "its_intensity_km_per_mol": 403, "total_intensity_km_per_mol": 1451, "highest_polar_longitudinal_frequency_cm-1": 305, "lines": [{"frequency_cm-1": 72, "symmetry": "B2 (∥ b)", "relative_intensity": 0, "raman_active": true, "kinetic_energy": "Sb 66%, Sr 29%"}, {"frequency_cm-1": 73, "symmetry": "A2", "relative_intensity": null, "raman_active": true, "kinetic_energy": "Sr 65%, Sb 31%"}, {"frequency_cm-1": 82, "symmetry": "A1 (∥ c)", "relative_intensity": 0, "raman_active": true, "kinetic_energy": "Sb 50%, Sr 25%"}, {"frequency_cm-1": 85, "symmetry": "A1 (∥ c)", "relative_intensity": 18, "raman_active": true, "kinetic_energy": "Sr 68%, Sb 17%"}, {"frequency_cm-1": 88, "symmetry": "B1 (∥ a)", "relative_intensity": 9, "raman_active": true, "kinetic_energy": "Sr 62%, As 21%, Ca 15%"}, {"frequency_cm-1": 98, "symmetry": "A1 (∥ c)", "relative_intensity": 2, "raman_active": true, "kinetic_energy": "Sb 45%, As 38%"}, {"frequency_cm-1": 100, "symmetry": "B2 (∥ b)", "relative_intensity": 0, "raman_active": true, "kinetic_energy": "Sr 69%, Sb 28%"}, {"frequency_cm-1": 100, "symmetry": "A2", "relative_intensity": null, "raman_active": true, "kinetic_energy": "Sb 56%, Sr 26%"}, {"frequency_cm-1": 116, "symmetry": "B1 (∥ a)", "relative_intensity": 1, "raman_active": true, "kinetic_energy": "Sb 54%, As 29%"}, {"frequency_cm-1": 122, "symmetry": "A1 (∥ c)", "relative_intensity": 5, "raman_active": true, "kinetic_energy": "Sr 68%, Sb 22%"}, {"frequency_cm-1": 125, "symmetry": "B2 (∥ b)", "relative_intensity": 45, "raman_active": true, "kinetic_energy": "Sr 54%, As 42%"}, {"frequency_cm-1": 125, "symmetry": "A2", "relative_intensity": null, "raman_active": true, "kinetic_energy": "As 87%"}, {"frequency_cm-1": 131, "symmetry": "B2 (∥ b)", "relative_intensity": 15, "raman_active": true, "kinetic_energy": "Sb 56%, As 24%"}, {"frequency_cm-1": 137, "symmetry": "A1 (∥ c)", "relative_intensity": 0, "raman_active": true, "kinetic_energy": "As 66%, Sb 17%"}, {"frequency_cm-1": 152, "symmetry": "A2", "relative_intensity": null, "raman_active": true, "kinetic_energy": "Ca 95%"}, {"frequency_cm-1": 154, "symmetry": "B2 (∥ b)", "relative_intensity": 0, "raman_active": true, "kinetic_energy": "As 62%, Mg 20%"}, {"frequency_cm-1": 164, "symmetry": "A1 (∥ c)", "relative_intensity": 2, "raman_active": true, "kinetic_energy": "Ca 66%"}, {"frequency_cm-1": 168, "symmetry": "A1 (∥ c)", "relative_intensity": 43, "raman_active": true, "kinetic_energy": "Ca 68%"}, {"frequency_cm-1": 173, "symmetry": "B1 (∥ a)", "relative_intensity": 100, "raman_active": true, "kinetic_energy": "Ca 66%, As 29%"}, {"frequency_cm-1": 181, "symmetry": "B2 (∥ b)", "relative_intensity": 2, "raman_active": true, "kinetic_energy": "Mg 44%, As 29%, Ca 24%", "motion": "stretches Mg–As"}, {"frequency_cm-1": 196, "symmetry": "A1 (∥ c)", "relative_intensity": 32, "raman_active": true, "kinetic_energy": "Mg 67%, As 26%", "motion": "stretches Mg–As"}, {"frequency_cm-1": 202, "symmetry": "B2 (∥ b)", "relative_intensity": 24, "raman_active": true, "kinetic_energy": "Ca 80%"}, {"frequency_cm-1": 257, "symmetry": "B2 (∥ b)", "relative_intensity": 4, "raman_active": true, "kinetic_energy": "Ca 50%, Mg 45%"}, {"frequency_cm-1": 270, "symmetry": "B2 (∥ b)", "relative_intensity": 23, "raman_active": true, "kinetic_energy": "Mg 73%, Ca 19%", "motion": "stretches Mg–As"}, {"frequency_cm-1": 277, "symmetry": "A1 (∥ c)", "relative_intensity": 6, "raman_active": true, "kinetic_energy": "Mg 83%", "motion": "stretches Mg–As and Mg–Sb"}, {"frequency_cm-1": 293, "symmetry": "A2", "relative_intensity": null, "raman_active": true, "kinetic_energy": "Mg 90%", "motion": "stretches Mg–Sb"}, {"frequency_cm-1": 294, "symmetry": "B1 (∥ a)", "relative_intensity": 27, "raman_active": true, "kinetic_energy": "Mg 88%", "motion": "stretches Mg–Sb"}]}, "structure": {"cell": {"a": 4.539, "b": 17.746, "c": 7.073}, "sites": [["Sr", "4a", 0, 0.1913, 0], ["Ca", "4a", 0, 0.0207, 0.2808], ["Mg", "4a", 0, 0.4074, 0.1216], ["Sb", "4a", 0, 0.1713, 0.5107], ["As", "4a", 0, 0.4444, 0.4954]], "relaxed_in": "r²SCAN+rVV10", "starting_structure": "a calculated one from the Open Quantum Materials Database"}, "ground_state": {"method": "r²SCAN+rVV10", "program": "dft", "energy_above_hull_meV_per_atom": 0, "magnetic_order": "none"}, "notes_on_the_results": {"notes": ["The Born charges, as means over directions and each element's atoms, are 2.48 for Sr, 2.08 for Ca, 1.59 for Mg, −2.95 for Sb and −3.19 for As. A line's dipole needn't follow from the mean Born charges, since their principal values run from 1.63 to 2.45 for Ca."]}, "run_times": {"this_property": ["r²SCAN+rVV10 finite-difference Γ-point phonons with their ground state (10 atoms, 120 k-points): 89 s on 16 vCPUs (AMD EPYC).", "r²SCAN DFPT permittivity and Born charges with their ground state (10 atoms, 120 k-points, 360-point k-mesh for the density and further k-points of its own for the field's response): 71 s on 16 vCPUs (AMD EPYC).", "Together these used 43 vCPU-minutes."]}}